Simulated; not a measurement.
{"formula": "Mg2AsN3", "space_group": "Cmc2_1", "property": "Raman spectrum", "method": {"name": "harmonic modes at Γ, from force constants, Born charges and Raman tensors by perturbation theory in r²SCAN, with Placzek's formula for a powder's areas at 532 nm and 300 K, off resonance", "program": "The DFT code, with our own scripts for the modes, their symmetries and their areas", "known_error": "In our tests on 40 insulators, half of 110 measured Raman lines were met within 1.4%, and nine in ten within 7%; the line of largest area was the one that is measured strongest in 8 of 10 crystals (whose spectra we took from memory), and no efficiency was set against a measured one."}, "notes": ["Strongest means of largest area. Widths aren't calculated, and a narrow line may stand taller.", "Only a few kinds of bond are examined in naming a mode's motion, so it may also stretch others.", "The remaining notes are on the crystal's structure and ground state.", "The gap in r²SCAN is typically 20 to 30% too narrow, by our tests."], "structure": {"cell": {"a": 9.93, "b": 5.745, "c": 5.036}, "sites": [["Mg", "8b", 0.1661, 0.163, 0], ["As", "4a", 0, 0.3334, 0.5005], ["N", "4a", 0, 0.3675, 0.8674], ["N", "8b", 0.1494, 0.1884, 0.4138]], "relaxed_in": "r²SCAN", "starting_structure": "a calculated one, made by putting other elements into a structure from the Materials Project or the Crystallography Open Database and relaxing it with the learned potential PET-OMat"}, "values": {"lines_allowed_by_symmetry": 33, "strongest_line_cm-1": 838, "strongest_line_percent_of_area": 33, "strongest_line_efficiency_1e-9_per_cm_per_sr": 140, "total_efficiency_1e-9_per_cm_per_sr": 430, "lines": [{"frequency_cm-1": 190, "symmetry": "A2", "area_percent_of_strongest": 6, "kinetic_energy_and_motion": "As 46%, Mg 31%, N 23%"}, {"frequency_cm-1": 195, "symmetry": "A1", "area_percent_of_strongest": 2, "kinetic_energy_and_motion": "As 47%, Mg 31%, N 22%"}, {"frequency_cm-1": 264, "symmetry": "A1", "area_percent_of_strongest": 15, "kinetic_energy_and_motion": "Mg 55%, As 40%"}, {"frequency_cm-1": 273, "symmetry": "B1", "area_percent_of_strongest": "<1", "kinetic_energy_and_motion": "Mg 91%"}, {"frequency_cm-1": 279, "symmetry": "A2", "area_percent_of_strongest": 10, "kinetic_energy_and_motion": "Mg 72%"}, {"frequency_cm-1": 280, "symmetry": "B2", "area_percent_of_strongest": 3, "kinetic_energy_and_motion": "As 63%, Mg 28%"}, {"frequency_cm-1": 281, "symmetry": "A2", "area_percent_of_strongest": 4, "kinetic_energy_and_motion": "Mg 83%"}, {"frequency_cm-1": 287, "symmetry": "B2", "area_percent_of_strongest": "<1", "kinetic_energy_and_motion": "Mg 60%, As 25%"}, {"frequency_cm-1": 336, "symmetry": "B1", "area_percent_of_strongest": 1, "kinetic_energy_and_motion": "Mg 50%, N 34%, As 16%"}, {"frequency_cm-1": 339, "symmetry": "A2", "area_percent_of_strongest": "<1", "kinetic_energy_and_motion": "Mg 46%, N 40%"}, {"frequency_cm-1": 349, "symmetry": "A1", "area_percent_of_strongest": 3, "kinetic_energy_and_motion": "Mg 65%, As 28%"}, {"frequency_cm-1": 355, "symmetry": "B2", "area_percent_of_strongest": "<1", "kinetic_energy_and_motion": "Mg 83%"}, {"frequency_cm-1": 364, "symmetry": "B1", "area_percent_of_strongest": "<1", "kinetic_energy_and_motion": "Mg 80%"}, {"frequency_cm-1": 370, "symmetry": "A1", "area_percent_of_strongest": 1, "kinetic_energy_and_motion": "Mg 82%"}, {"frequency_cm-1": 386, "symmetry": "B2", "area_percent_of_strongest": 1, "kinetic_energy_and_motion": "Mg 73%, As 23%"}, {"frequency_cm-1": 435, "symmetry": "A2", "area_percent_of_strongest": 3, "kinetic_energy_and_motion": "N 59%, Mg 39%"}, {"frequency_cm-1": 448, "symmetry": "A1", "area_percent_of_strongest": 2, "kinetic_energy_and_motion": "N 72%, Mg 23%"}, {"frequency_cm-1": 455, "symmetry": "B1", "area_percent_of_strongest": "<1", "kinetic_energy_and_motion": "N 67%, Mg 30%"}, {"frequency_cm-1": 475, "symmetry": "B1", "area_percent_of_strongest": 1, "kinetic_energy_and_motion": "N 89%"}, {"frequency_cm-1": 498, "symmetry": "A2", "area_percent_of_strongest": "<1", "kinetic_energy_and_motion": "N 90%"}, {"frequency_cm-1": 511, "symmetry": "A2", "area_percent_of_strongest": "<1", "kinetic_energy_and_motion": "N 79%, Mg 20%"}, {"frequency_cm-1": 512, "symmetry": "B2", "area_percent_of_strongest": 2, "kinetic_energy_and_motion": "N 87%"}, {"frequency_cm-1": 536, "symmetry": "B1", "area_percent_of_strongest": 6, "kinetic_energy_and_motion": "N 83%"}, {"frequency_cm-1": 544, "symmetry": "A1", "area_percent_of_strongest": 46, "kinetic_energy_and_motion": "N 81%"}, {"frequency_cm-1": 547, "symmetry": "B2", "area_percent_of_strongest": 7, "kinetic_energy_and_motion": "N 75%, Mg 22%"}, {"frequency_cm-1": 578, "symmetry": "A1", "area_percent_of_strongest": 46, "kinetic_energy_and_motion": "N 91%"}, {"frequency_cm-1": 647, "symmetry": "B2", "area_percent_of_strongest": 3, "kinetic_energy_and_motion": "N 90%; stretches As–N"}, {"frequency_cm-1": 722, "symmetry": "A1", "area_percent_of_strongest": 10, "kinetic_energy_and_motion": "N 96%; stretches As–N"}, {"frequency_cm-1": 723, "symmetry": "B2", "area_percent_of_strongest": 3, "kinetic_energy_and_motion": "N 93%; stretches As–N"}, {"frequency_cm-1": 805, "symmetry": "A2", "area_percent_of_strongest": 19, "kinetic_energy_and_motion": "N 86%; stretches As–N"}, {"frequency_cm-1": 806, "symmetry": "B1", "area_percent_of_strongest": 3, "kinetic_energy_and_motion": "N 87%; stretches As–N"}, {"frequency_cm-1": 816, "symmetry": "B2", "area_percent_of_strongest": 4, "kinetic_energy_and_motion": "N 98%; stretches As–N"}, {"frequency_cm-1": 838, "symmetry": "A1", "area_percent_of_strongest": 100, "kinetic_energy_and_motion": "N 94%; stretches As–N"}], "optical_modes_by_where_symmetry_allows_them": {"Raman": "8A2", "Raman and infrared": "9A1 + 7B1 + 9B2"}, "mean_electronic_permittivity": 4.4}, "ground_state": {"method": "r²SCAN", "program": "dft", "energy_above_hull_meV_per_atom": 0, "magnetic_order": "none"}, "notes_on_the_results": {"notes": ["In the vibration at 838 cm⁻¹, with the largest move of an atom taken as 0.1 Å, the first-order changes of length include −0.01 to +0.11 Å for As–N (1.76 to 1.86 Å long, and changing most at 1.76) and −0.06 to 0.00 Å for Mg–N (2.07 to 2.13 Å long, and changing most at 2.07).", "For the three strongest lines, the sites with at least 15% of the kinetic energy are: N2 (94%) in the A1 line at 838 cm⁻¹; N1 (47%) and N2 (35%) in the A1 line at 544 cm⁻¹; N2 (48%) and N1 (43%) in the A1 line at 578 cm⁻¹. An element's sites are numbered in the structure's order.", "Polar modes are given at their transverse frequencies, with only the Raman area that is scattered within about 15 cm⁻¹ of those. Their longitudinal and oblique waves scatter at other frequencies, up to 915 cm⁻¹, and are left out of the lines, the total and the shares.", "A separate calculation of its harmonic spectrum, by frozen waves, found no imaginary mode at its own wavevectors."]}, "run_times": {"this_property": ["r²SCAN DFPT Γ-point phonons, permittivity and Born charges with their ground state (12 atoms, 72 k-points, further k-points of its own for the field's response): 28 s on 16 vCPUs (AMD EPYC).", "r²SCAN DFPT Raman tensors and χ⁽²⁾ with their ground state (12 atoms, 3×3×3 k-mesh, 80-point k-mesh for the density and further k-points of its own for the field's response): 61 s on 16 vCPUs (AMD EPYC).", "Together these used 24 vCPU-minutes."]}}